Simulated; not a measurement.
{"formula": "Ba3SrCa2Te6", "space_group": "C2/m", "property": "infrared spectrum", "method": {"name": "r²SCAN+rVV10, from the harmonic vibrations at Γ and the Born charges, with the response to a field in r²SCAN", "program": "dft", "known_error": "In our tests of r²SCAN on 200 measured infrared and Raman lines of 41 crystals, half of the frequencies were within 1.6% and nine in ten within 7%, soft ones worst, but no intensity was compared with a measurement."}, "notes": ["By symmetry, the optical modes are 10Ag + 5Bg, seen in Raman spectra alone; and 6Au + 12Bu, seen in infrared spectra alone.", "Only a few kinds of bond are examined in naming a mode's motion, so it may also stretch others.", "The lines are at their harmonic, transverse frequencies. Stability away from Γ wasn't calculated. Intensities are areas, averaged over directions and for a mole of the formula as it's written. A relative one has the largest as 100, and is null where symmetry forbids the line. Brackets give the direction of the field that is absorbed. Only the main shares of the kinetic energy are given.", "The values leave out spin–orbit coupling.", "The remaining notes are on the crystal's structure and ground state.", "The gap in r²SCAN+rVV10 is typically 20 to 30% too narrow, by our tests.", "With spin–orbit coupling a gap in r²SCAN+rVV10 is usually too narrow, so it needn't be nearer the real one than the gap without."], "values": {"infrared_active_lines": 18, "strongest_line_cm-1": 137, "its_intensity_km_per_mol": 490, "total_intensity_km_per_mol": 2256, "highest_polar_longitudinal_frequency_cm-1": 194, "lines": [{"frequency_cm-1": 41, "symmetry": "Bu (⊥ b)", "relative_intensity": 0, "raman_active": false, "kinetic_energy": "Te 53%, Ba 34%"}, {"frequency_cm-1": 41, "symmetry": "Au (∥ b)", "relative_intensity": 0, "raman_active": false, "kinetic_energy": "Te 54%, Ba 33%"}, {"frequency_cm-1": 43, "symmetry": "Bg", "relative_intensity": null, "raman_active": true, "kinetic_energy": "Te 56%, Ba 38%"}, {"frequency_cm-1": 43, "symmetry": "Ag", "relative_intensity": null, "raman_active": true, "kinetic_energy": "Te 56%, Ba 37%"}, {"frequency_cm-1": 58, "symmetry": "Bu (⊥ b)", "relative_intensity": 0, "raman_active": false, "kinetic_energy": "Te 53%, Ba 34%"}, {"frequency_cm-1": 61, "symmetry": "Ag", "relative_intensity": null, "raman_active": true, "kinetic_energy": "Te 63%, Ba 31%"}, {"frequency_cm-1": 81, "symmetry": "Bg", "relative_intensity": null, "raman_active": true, "kinetic_energy": "Te 89%"}, {"frequency_cm-1": 81, "symmetry": "Au (∥ b)", "relative_intensity": 0, "raman_active": false, "kinetic_energy": "Te 95%"}, {"frequency_cm-1": 85, "symmetry": "Au (∥ b)", "relative_intensity": 20, "raman_active": false, "kinetic_energy": "Ba 66%, Te 25%"}, {"frequency_cm-1": 85, "symmetry": "Ag", "relative_intensity": null, "raman_active": true, "kinetic_energy": "Te 97%"}, {"frequency_cm-1": 85, "symmetry": "Bu (⊥ b)", "relative_intensity": 20, "raman_active": false, "kinetic_energy": "Ba 66%, Te 21%"}, {"frequency_cm-1": 88, "symmetry": "Bg", "relative_intensity": null, "raman_active": true, "kinetic_energy": "Te 47%, Ba 43%"}, {"frequency_cm-1": 90, "symmetry": "Au (∥ b)", "relative_intensity": 0, "raman_active": false, "kinetic_energy": "Ba 56%, Sr 33%"}, {"frequency_cm-1": 94, "symmetry": "Bg", "relative_intensity": null, "raman_active": true, "kinetic_energy": "Te 91%"}, {"frequency_cm-1": 96, "symmetry": "Bu (⊥ b)", "relative_intensity": 9, "raman_active": false, "kinetic_energy": "Te 92%"}, {"frequency_cm-1": 98, "symmetry": "Bu (⊥ b)", "relative_intensity": 4, "raman_active": false, "kinetic_energy": "Te 81%, Ba 17%"}, {"frequency_cm-1": 100, "symmetry": "Ag", "relative_intensity": null, "raman_active": true, "kinetic_energy": "Te 73%, Ba 26%"}, {"frequency_cm-1": 101, "symmetry": "Ag", "relative_intensity": null, "raman_active": true, "kinetic_energy": "Te 77%, Ba 22%"}, {"frequency_cm-1": 103, "symmetry": "Bu (⊥ b)", "relative_intensity": 4, "raman_active": false, "kinetic_energy": "Ba 52%, Te 35%"}, {"frequency_cm-1": 105, "symmetry": "Ag", "relative_intensity": null, "raman_active": true, "kinetic_energy": "Te 78%, Ba 22%"}, {"frequency_cm-1": 106, "symmetry": "Bu (⊥ b)", "relative_intensity": 69, "raman_active": false, "kinetic_energy": "Ba 52%, Te 44%"}, {"frequency_cm-1": 108, "symmetry": "Ag", "relative_intensity": null, "raman_active": true, "kinetic_energy": "Te 79%, Ba 20%"}, {"frequency_cm-1": 112, "symmetry": "Ag", "relative_intensity": null, "raman_active": true, "kinetic_energy": "Te 65%, Ba 32%"}, {"frequency_cm-1": 117, "symmetry": "Bu (⊥ b)", "relative_intensity": 22, "raman_active": false, "kinetic_energy": "Ba 58%, Te 35%"}, {"frequency_cm-1": 124, "symmetry": "Bu (⊥ b)", "relative_intensity": 27, "raman_active": false, "kinetic_energy": "Sr 58%, Te 35%", "motion": "stretches Sr–Te"}, {"frequency_cm-1": 125, "symmetry": "Au (∥ b)", "relative_intensity": 36, "raman_active": false, "kinetic_energy": "Sr 48%, Te 41%", "motion": "stretches Sr–Te"}, {"frequency_cm-1": 130, "symmetry": "Bu (⊥ b)", "relative_intensity": 63, "raman_active": false, "kinetic_energy": "Sr 57%, Te 23%", "motion": "stretches Sr–Te"}, {"frequency_cm-1": 137, "symmetry": "Bg", "relative_intensity": null, "raman_active": true, "kinetic_energy": "Ca 81%, Te 17%", "motion": "stretches Ca–Te"}, {"frequency_cm-1": 137, "symmetry": "Au (∥ b)", "relative_intensity": 100, "raman_active": false, "kinetic_energy": "Ca 82%, Te 17%", "motion": "stretches Ca–Te"}, {"frequency_cm-1": 147, "symmetry": "Ag", "relative_intensity": null, "raman_active": true, "kinetic_energy": "Ca 93%", "motion": "stretches Ca–Te"}, {"frequency_cm-1": 153, "symmetry": "Bu (⊥ b)", "relative_intensity": 43, "raman_active": false, "kinetic_energy": "Ca 69%, Sr 15%", "motion": "stretches Ca–Te"}, {"frequency_cm-1": 170, "symmetry": "Ag", "relative_intensity": null, "raman_active": true, "kinetic_energy": "Ca 90%", "motion": "stretches Ca–Te"}, {"frequency_cm-1": 175, "symmetry": "Bu (⊥ b)", "relative_intensity": 44, "raman_active": false, "kinetic_energy": "Ca 85%", "motion": "stretches Ca–Te"}]}, "structure": {"cell": {"a": 20.774, "b": 4.76, "c": 9.539, "beta": 103.43}, "sites": [["Ba", "2a", 0, 0, 0], ["Ba", "4i", 0.3341, 0, 0.6678], ["Sr", "2c", 0, 0, 0.5], ["Ca", "4i", 0.3321, 0, 0.165], ["Te", "4i", 0.1645, 0, 0.5994], ["Te", "4i", 0.1722, 0, 0.0693], ["Te", "4i", 0.4934, 0, 0.2552]], "relaxed_in": "r²SCAN+rVV10", "starting_structure": "a calculated one from the Alexandria database"}, "ground_state": {"method": "r²SCAN+rVV10", "program": "dft", "energy_above_hull_meV_per_atom": 23, "magnetic_order": "none"}, "notes_on_the_results": {"notes": ["The Born charges, as means over directions and each element's atoms, are 2.55 for Ba, 2.35 for Sr, 2.37 for Ca and −2.46 for Te."]}, "run_times": {"this_property": ["r²SCAN+rVV10 finite-difference Γ-point phonons with their ground state (12 atoms, 36 k-points): 2.4 min on 16 vCPUs (Intel Xeon).", "r²SCAN DFPT permittivity and Born charges with their ground state (12 atoms, 36 k-points, further k-points of its own for the field's response): 88 s on 16 vCPUs (AMD EPYC).", "Together these used 61 vCPU-minutes."]}}